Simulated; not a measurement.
{"formula": "ZnCr2Se4", "space_group": "Fd-3m", "property": "relaxed structure and ground state", "method": {"name": "HSEsol", "program": "dft", "in_general": "The crystal is relaxed with density functional theory in a plane-wave PAW code, using HSEsol, a hybrid of PBEsol with a quarter of exact exchange at short range, with spin. DFT starts from a learned potential's guess (PET-MAD or PET-OMat) where that lies near the starting structure, and from the starting structure too where the guess goes far. A few collinear magnetic orders are tried wherever a moment survives, and the relaxation keeps the starting symmetry unless such an order lowers it. All this is at 0 K, for perfectly ordered crystals, without zero-point energy, spin–orbit coupling, a Hubbard U or long-range dispersion forces. Here r²SCAN relaxes each crystal first and searches its magnetic orders. HSEsol then relaxes it again on a coarser k-mesh, and its energy is corrected to the usual mesh by the change that r²SCAN shows between the two. In HSE06, where we tested it, that leaves an error of about 2 meV per atom in an insulator, and up to 20 in a metal. Where both functionals give a crystal no moments and a gap of over 0.15 eV, and r²SCAN shows that the coarser mesh displaces its structure, that is corrected in the same way.", "caveats": ["HSEsol keeps HSE06's screening length, which HSE06's authors chose partly by its agreement with 13 solids' measured band gaps, and this crystal may have been among them."]}, "caution": "Some of these results are doubtful; see the notes after them.", "structure": {"origin_choice": 2, "cell": {"a": 10.434}, "sites": [["Zn", "8a", 0.125, 0.125, 0.125], ["Cr", "16d", 0.5, 0.5, 0.5], ["Se", "32e", 0.2597, 0.2597, 0.2597]], "relaxed_in": "HSEsol", "starting_structure": "a calculated one from the Materials Project", "before_relaxation": {"space_group": "Fd-3m", "origin_choice": 2, "cell": {"a": 10.542}, "sites": [["Zn", "8a", 0.125, 0.125, 0.125], ["Cr", "16d", 0.5, 0.5, 0.5], ["Se", "32e", 0.2596, 0.2596, 0.2596]]}}, "values": {"volume_Å3_per_atom": 20.29, "density_g_per_cm3": 5.67, "formation_energy_eV_per_atom": -0.908, "band_gap_eV": 1.01, "least_direct_gap_eV": 1.16, "magnetic_order": "ferromagnetic", "net_spin_moment_μB_per_formula_unit": 6.0, "largest_atomic_spin_moment_μB": 2.96}, "notes_on_the_results": {"notes": ["Relaxed ZnCr₂Se₄: space group Fd-3m, 14 atoms in the primitive cell, 20.29 Å³ per atom, 5.67 g/cm³", "Neighbours: Zn has 4 Se at 2.44 Å [ZnSe₄ tetrahedron]. Cr has 6 Se at 2.51 Å [CrSe₆ octahedron, angles 85 to 95°]. Se has 1 Zn at 2.44 Å and 3 Cr at 2.51 Å. The shortest Cr–Cr distance is 3.69 Å.", "Formation energy: −0.908 eV per atom, from hcp Zn (space group P6_3/mmc), antiferromagnetic bcc Cr (space group Im-3m) and trigonal Se (space group P3_121).", "Magnetism: ferromagnetic, with a net moment of 6.00 μB per formula unit (μ₀M = 0.492 T). The moments within atomic spheres, whose radii are about 0.4 of each atom's shortest bond and so grow with it, are Cr 2.96, Se −0.10 μB. r²SCAN searched the magnetic orders from six collinear starts, and its best with opposed spins was then relaxed in HSEsol too. In HSEsol that lies 9.3 meV per Cr above parallel spins. In r²SCAN itself, the best order with opposed spins lies 9.0 meV per Cr above parallel spins.", "r²SCAN had relaxed the crystal to 20.88 Å³ per atom.", "In our tests HSE06 gave gaps of over 1 eV to several magnetic chalcogenides of V to Ni that may really be metals. So this one's gap may be false too, and its energy and structure are less sure than usual.", "Band gap (HSEsol): 1.01 eV, from the top of the valence bands at Γ in the majority spin to the bottom of the conduction bands at Γ in the other. The least direct gap within one spin is 1.16 eV, at Γ. On this structure r²SCAN's gap is 0.58 eV, and its least direct gap within one spin is 0.66 eV."], "on_the_method": {"caveats": ["In our tests HSE06 gave gaps of over 1 eV to several magnetic chalcogenides of V to Ni that may really be metals. So this one's gap may be false too, and its energy and structure are less sure than usual."]}}, "run_times": {"this_calculation": ["r²SCAN single point, 11 runs: from 6 s (14 atoms, 4×4×4 k-mesh, light settings) to 33 s (28 atoms, 32 k-points, spin-polarised, light settings) on 4 vCPUs, summing to 3.2 min.", "r²SCAN single point, 3 runs (28 atoms, spin-polarised): from 11 s (32 k-points, light settings) to 43 s (64 k-points) on 16 vCPUs, summing to 70 s.", "r²SCAN relaxation, 2 runs (spin-polarised): 8 s (14 atoms, 4×4×4 k-mesh, 5 steps) and 14 s (28 atoms, 25 k-points, 4 steps) on 16 vCPUs (AMD EPYC).", "HSEsol single point, 2 runs (14 atoms, 32 k-points, spin-polarised): 89 s to 2.6 min each on 16 vCPUs (AMD EPYC).", "HSEsol single point, 2 runs (28 atoms, 16 k-points, spin-polarised): 3.3 to 3.7 min each on 32 vCPUs (AMD EPYC).", "PBEsol+U single point, 18 runs (spin-polarised): from 5 s (14 atoms, 2×2×2 k-mesh) to 19 s (28 atoms, 4 k-points) on 4 vCPUs, summing to 3.0 min.", "PBEsol+U search for the lowest filling of the orbitals, 3 runs (spin-polarised, light settings): from 6 s (14 atoms, 2×2×2 k-mesh) to 15 s (28 atoms, 4 k-points) on 4 vCPUs, summing to 27 s.", "HSEsol relaxation (14 atoms, 32 k-points, spin-polarised, 4 steps): 11 min on 16 vCPUs (Intel Xeon).", "HSEsol relaxation (28 atoms, 16 k-points, spin-polarised, 4 steps): 10 min on 32 vCPUs (AMD EPYC).", "r²SCAN single point with band energies (14 atoms, 5×5×5 k-mesh, bands at 33 k-points, spin-polarised): 10 s on 16 vCPUs (Intel Xeon).", "r²SCAN single point with band energies (14 atoms, 5×5×5 k-mesh, bands at 2 k-points, spin-polarised): 20 s on 4 vCPUs (Intel Xeon).", "HSEsol single point with band energies, 2 runs (14 atoms, 3×3×3 k-mesh, bands at 1 k-point, spin-polarised): 80 to 82 s each on 16 vCPUs (Intel Xeon).", "Together these used 15 vCPU-hours."]}}